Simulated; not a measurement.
{"film": "amorphous In–Zn oxide (In:Zn = 1:2)", "defect": "one Cl in place of an O", "series": "Cl atoms in place of O in amorphous In–Zn oxide (In:Zn = 1:2), from site to site", "method": "Plane-wave PAW DFT in our DFT code, at the one k-point (¼, ¼, ¼) and at the film's own fixed lattice. r²SCAN found the structures, with the middle of a smooth cutoff at 330 eV in the searches and then at 540 eV. HSE06, DD-PBE0 and HISS are single points at those structures, at 510 eV. DD-PBE0 has 1/ε∞ = 0.249 of exact exchange, by the film's calculated ε∞, and HISS is a double range-separated hybrid. An even number of electrons was relaxed without spin, and then tested for a lower magnetic state in r²SCAN, but not in the hybrids. \"HSE06, relaxed\" is no single point, but has each structure converged again in HSE06. At each charge DFT relaxed starting structures about the site. Where a first round of those gave a form of the wanted sort, with an even number of electrons, a learned potential proposed more. The lowest form of that sort was taken, which needn't be the lowest in the cell. Where hops were searched, it then settled, step by step, into any lower minimum that it reaches with its charge kept, either over less than 0.2 eV or, if that minimum is no hop away, by a way no higher than its lowest hop. The film wasn't annealed about it. At +1 it's the ion Cl⁻ at the chosen O's site, or within 2.5 Å of it. At −1, r²SCAN searched for a form that traps two further electrons on metals, of which one lies within 4.2 Å of that site or of the ion. Where there is none, or the level (+1/−1) lies over the conduction edge, it's a shallow donor as far as this search shows, and any such trap is at most metastable. Its starts had the ion at or beside its site, so that form and level are for an ion that has had no time to diffuse away. Parting into a neutral vacancy and a distant ion is often lower, and is estimated apart, where both were calculated. That adds the vacancy's formation energy to that of the added ion that is its cell's lowest in r²SCAN, with no interaction or barrier. Charge 0 wasn't searched, since all three traps of one electron that we tested gave it to the band in a larger cell. A formation energy has the Fermi level at the same method's conduction edge, counts Cl from ½Cl₂ and O from ½O₂ at rest, and has Kumagai and Oba's correction for a charge's images. A level (q/q′) is the Fermi level at which those charges' lowest forms tie. Unless they say otherwise, levels are counted from the same method's conduction edge in the perfect cell, with its atoms at rest, so a positive one is in the band. The valence edge is that cell's highest filled level, and a level under it means that the holes would rather be in the band. Two charges' forms may lie at different places, and what is calculated from both then includes the energy of that move. The edges are from a 2×2×2 mesh through Γ. Electrons that spread over more than a quarter of the atoms are the band's, and give no value. Atoms' charges and spins, lengths and harmonic wavenumbers are r²SCAN's, the last with all but the defect's own atoms held. A free energy adds the ideal gases, those atoms' modes and an O₂'s spin states, less the chosen O's three modes for each O of the film that those atoms include or replace, and no other change in the film's vibrations or edges. To see whether the glass itself had relaxed, each of r²SCAN's forms was undone and relaxed, which can miss a gain. A form one hop away wasn't, and may include one. It's the end of a hop that was recorded, and others may end lower. In, Ga and Zn count as bonded to O, F or N within 2.65, 2.35 and 2.5 Å, and to Cl within 0.35 more. Two anions are bonded within 2.1 Å, or 2.3 with Cl. A metal's count of O leaves out an added O₂. Its bond to O is broken or made if it passes that length by 0.15 Å on both sides. Coordinates are in Å from the middle of the defect's anions, or from the O that has most of a lone hole, as are a form's distances to the chosen site and to other forms. The film's change leaves out any atom that is added or taken out, with its bonds.", "film's_making": "The film is modelled by 7 cubic, periodic and stoichiometric cells of 156 atoms, with no surface and no hydrogen of their own. A learned potential cooled each from a melt, at 10 K/ps from 1,900 to 700 K, at no pressure. 1 more of this film's cells was dropped for beginning to crystallise. r²SCAN relaxed the cells to zero pressure, though a cube keeps a shear stress of about 1 GPa, and aged them: it put a vacancy (neutral, and +2) or a proton at each O, or a hydride beside each metal atom, relaxed, undid that and relaxed again, and kept any form that was over 0.04 eV lower with no O–O or metal–metal bond. A wider search can still find lower ones. A sputtered or ALD film isn't made so, and its structure may differ.", "known_errors": "At 30 sites of ten such defects in three compositions, r²SCAN's search was repeated with up to twice the starts and other random shakes. Of their 55 forms, 51 kept their energy within 0.05 eV. The other four differed by 0.3 to 0.5 eV (20 to 35% of r²SCAN's mean gap), two each way, so a search can miss a lower form. The two that fell were among the five traps beside F or Cl, so the level (+1/−1) may well be too high, there by 0.15 eV. In cells four times as large, relaxed again in r²SCAN at the lower cutoff and with no new search, 55 formation energies moved by 0.13 eV, and 39 levels by 0.12 (root mean squares; both about 9% of that gap). Those of charged added O, of two holes and of two trapped electrons moved by up to 0.5. At the same structures, 16 r²SCAN levels differed in VASP by 0.04 eV, and 47 formation energies by 0.08 (root mean squares; 3 and 6% of that gap). At 15 sites this defect's formation energy at +1 was higher there, by 0.13 eV (9%) on average, for a reason that we haven't traced. From each method's conduction edge, 27 two-electron levels of added O, and of N, F or Cl in an O's place, lay on average 0.60 eV higher in r²SCAN than in the RPA with G₀W₀'s edge, and 0.42 higher in HSE06 (20 and 14% of G₀W₀'s gap). DD-PBE0's and HISS's differed from the RPA's by 2 and 4% of it (root mean squares).", "lab_check": "No energy or level of this defect in an amorphous film was compared with a measurement, so those and their trends with composition are unchecked. In crystals, the enthalpies of making ZnCl₂, GaCl₃ and InCl₃ from their metals' oxides and Cl₂, with O₂ given off, were compared with measured ones, at 298 K and with r²SCAN's harmonic modes. HSE06's were 0.06 eV off for each Cl (a root mean square; 25% of these small enthalpies), within our bar of 0.2 eV, r²SCAN's 28%, DD-PBE0's 24% and HISS's 9%. HSE06's changes between metals were off by 12% of the measured changes, within our bar of 50%. None has dispersion, which would lower these open crystals, so errors may cancel there. HSE06's gap of amorphous InGaZnO₄ is 21% under measured ones, and DD-PBE0's and HISS's are 8 to 9% over.", "cell": {"atoms": "In24 Zn48 O84", "side_Å": 12.61, "film's_density_g/cm³": 6.17}, "site": "cell 6, site 146 (In2Zn2), an O that was chosen at random, apart from its cell's others", "that_O_in_the_perfect_film": {"its_metals_(and_how_many_O_each_has)": "Zn at 1.95 Å (4 O), Zn at 2.03 Å (4 O), In at 2.12 Å (5 O), In at 2.51 Å (5 O)", "Bader_charge_e": -1.3, "electron's_potential_energy_over_the_mean_at_O_eV": 0.2, "atoms_within_3.5_Å_of_it_xyz": "O 0.00 0.00 0.00; Zn -1.29 0.30 -1.43; Zn 0.58 -1.70 0.95; In 1.23 1.64 -0.55; In -1.96 -0.08 1.57; O -2.64 0.96 -0.13; O -1.29 -2.03 1.78; O 1.76 -0.86 2.30; Zn 0.20 -2.24 -2.13; O -0.40 3.05 -0.64; O -1.59 -1.53 -2.24; O 0.33 -3.11 -0.39; O 1.56 2.53 1.33; O -0.87 0.87 3.10; O 3.25 0.86 0.09; O 1.80 1.37 -2.55; In 1.28 1.02 3.00"}, "cell's_gap_eV": {"r²SCAN": 1.11, "HSE06": 2.24, "DD-PBE0": 2.92, "HISS": 3.13, "HSE06, relaxed": 2.27}, "calculated_static_permittivity_in_the_correction": 14.1, "charges": [{"charge": "+1", "starting_structures": "25", "it_is": "a chloride ion", "its_anions": [{"atom": "Cl", "its_metals_(and_how_many_O_each_has)": "Zn at 2.33 Å (4 O), Zn at 2.59 Å (5 O), In at 2.72 Å (5 O)", "Bader_charge_e": -0.68}], "from_the_chosen_site_Å": 0.45, "film's_change": {"furthest_move": "In by 0.75 Å", "move_over_0.5_Å": "1 In, 3 Zn and 2 O", "bonds_broken": "2 Zn–O", "bonds_made": "1 In–O and 3 Zn–O"}, "atoms_within_3.5_Å_xyz": "Cl 0.00 0.00 0.00; Zn -1.69 0.85 -1.35; Zn 0.38 -2.15 1.39; In 1.14 2.38 -0.64; Zn -0.26 -2.11 -1.93; O 1.37 -0.67 2.50; O -0.96 2.81 -0.70; O -0.16 -3.09 -0.24; O -2.00 -1.26 -2.01; In -2.57 -0.15 1.74; O 2.88 1.17 0.26; Zn 2.86 -0.50 1.18; O -3.05 1.05 0.07; O 1.43 1.45 -2.50; O -1.69 -2.01 1.93; In 0.74 1.19 3.01; O 1.72 -1.87 -2.28; O 1.15 2.90 1.39", "its_own_atoms'_wavenumbers_cm⁻¹": [263, 210, 122], "formation_energy_eV": {"r²SCAN": 0.33, "HSE06": 0.7, "DD-PBE0": 0.99, "HISS": 1.14, "HSE06, relaxed": 0.72}, "of_which_the_images'_correction_in_r²SCAN_eV": 0.08, "to_add_for_a_free_energy_eV": {"against": "1 bar of Cl₂ and 0.2 bar of O₂"}}, {"charge": "−1", "starting_structures": "45, of which 34 shared their charge with a band, or had no bond to hold it", "it_is": "a chloride ion, with two electrons trapped near it", "its_anions": [{"atom": "Cl", "its_metals_(and_how_many_O_each_has)": "Zn at 2.35 Å (4 O), Zn at 2.59 Å (4 O), In at 2.76 Å (5 O)", "Bader_charge_e": -0.69}], "trapped_electrons": {"of_the_highest_filled_level": "In with 3 O has 21% (and gains 0.83 e), Zn with 3 O has 15% (and gains 0.30 e)", "closest_of_those_metals": "In–Zn at 2.62 Å, against 3.28 in the perfect film"}, "from_the_chosen_site_Å": 0.48, "film's_change": {"furthest_move": "O by 2.56 Å", "move_over_0.5_Å": "3 O, 4 Zn and 2 In", "bonds_broken": "3 In–O and 5 Zn–O", "bonds_made": "1 In–O and 6 Zn–O"}, "atoms_within_3.5_Å_xyz": "Cl 0.00 0.00 0.00; Zn -1.71 0.82 -1.39; Zn 0.35 -2.20 1.31; In 1.16 2.39 -0.73; Zn -0.32 -2.08 -1.99; O 2.78 1.16 0.32; O -0.94 2.77 -0.78; Zn 2.62 -0.31 1.61; O -0.29 -3.08 -0.31; In -2.57 -0.16 1.76; O -2.06 -1.25 -2.03; O -3.05 1.01 0.06; O -1.67 -2.01 1.95; O 2.31 -2.19 0.96; O 1.44 1.54 -2.61; O 1.66 -1.81 -2.30", "its_own_atoms'_wavenumbers_cm⁻¹": [243, 202, 113], "trapped_electrons'_Kohn–Sham_level_from_the_conduction_edge_eV": {"r²SCAN": -0.2, "HSE06": -0.81, "DD-PBE0": -1.47, "HISS": -1.33, "HSE06, relaxed": -0.89}, "formation_energy_eV": {"r²SCAN": 2.54, "HSE06": 2.48, "DD-PBE0": 2.18, "HISS": 2.45, "HSE06, relaxed": 2.43}, "of_which_the_images'_correction_in_r²SCAN_eV": 0.07, "to_add_for_a_free_energy_eV": {"against": "1 bar of Cl₂ and 0.2 bar of O₂"}}], "between_the_charges'_forms_in_r²SCAN_Å": {"+1 and −1": 0.1}, "levels_from_the_conduction_edge_eV": {"(+1/−1)": {"r²SCAN": 1.1, "HSE06": 0.89, "DD-PBE0": 0.6, "HISS": 0.66, "HSE06, relaxed": 0.85}}, "stablest_of_these_charges_at_the_conduction_edge,_before_any_hop": {"r²SCAN": "+1", "HSE06": "+1", "DD-PBE0": "+1", "HISS": "+1", "HSE06, relaxed": "+1"}, "those_methods_agree_on_it": true, "formation_energy_of_this_site's_bare_vacancy,_before_any_settling_elsewhere,_by_charge_eV": {"+2": {"r²SCAN": 2.24, "HSE06": 2.53, "DD-PBE0": 3.15, "HISS": 3.66, "HSE06, relaxed": 2.57}, "0": {"r²SCAN": 3.26, "HSE06": 3.01, "DD-PBE0": 3.02, "HISS": 3.39, "HSE06, relaxed": 3.01}}, "energy_of_filling_it_from_½Cl₂,_with_electrons_at_the_conduction_edge_eV": {"from charge 0 to +1": {"r²SCAN": -2.93, "HSE06": -2.32, "DD-PBE0": -2.03, "HISS": -2.25, "HSE06, relaxed": -2.28}, "from charge +2 to +1": {"r²SCAN": -1.91, "HSE06": -1.84, "DD-PBE0": -2.16, "HISS": -2.52, "HSE06, relaxed": -1.85}}, "if_it_parts_into_that_vacancy_and_a_distant_ion": {"added_ions_compared_in_this_cell": 1, "formation_energy_of_the_lowest_at_−1_eV": {"r²SCAN": -0.78, "HSE06": -0.66, "DD-PBE0": -0.98, "HISS": -1.21, "HSE06, relaxed": -0.69}, "its_sum_with_the_neutral_vacancy's_eV": {"r²SCAN": 2.48, "HSE06": 2.36, "DD-PBE0": 2.05, "HISS": 2.18, "HSE06, relaxed": 2.32}, "that_sum_over_the_searched_form_at_−1_eV": {"r²SCAN": -0.06, "HSE06": -0.13, "DD-PBE0": -0.13, "HISS": -0.28, "HSE06, relaxed": -0.12}, "level_(+1/−1)_with_that_sum,_from_the_conduction_edge_eV": {"r²SCAN": 1.07, "HSE06": 0.83, "DD-PBE0": 0.53, "HISS": 0.52, "HSE06, relaxed": 0.8}}, "notes": ["At charge +1, this is the form into which it settled while its hops were searched, 0.04 eV under the first search's lowest in r²SCAN. ", "At charge −1, in r²SCAN, the highest filled level lies over the conduction edge or within 0.3 eV of it, so in a larger cell the band may take its electrons.", "At charge −1, the film doesn't go back once the defect is undone, but in r²SCAN stays 1.12 eV over where it began.", "In r²SCAN, HSE06, DD-PBE0, HISS and relaxed HSE06 it's a shallow donor here, unless the ion can leave its site behind, and this form at −1 is at most metastable."], "note_on_the_runs": "A run of rough relaxations has up to four, with the time of all and the steps of the longest.", "run_times": ["rough r²SCAN relaxations of a search, in our DFT code, 37 runs (156 atoms): 70 to 1,620 s each on 4 vCPUs (AMD EPYC, AMD EPYC 9755, Intel Xeon).", "relaxations with a learned potential, and not DFT (156 atoms): 7 s on one shared H100.", "r²SCAN relaxation and single point, in our DFT code, 4 runs (156 atoms): 165 to 290 s each on 8 vCPUs (AMD EPYC, AMD EPYC 9755, Intel Xeon).", "single points in HSE06, DD-PBE0, HISS, with the search for lower states, in our DFT code, 3 runs (156 atoms): 37 to 52 s each on one H100.", "HSE06 relaxation and single point, in our DFT code, 3 runs (156 atoms): 20 to 21 s each on one H100.", "r²SCAN force constants by finite differences, in our DFT code, 4 runs (156 atoms): 188 to 231 s each on 8 vCPUs (AMD EPYC, AMD EPYC 9755).", "the molecule Cl₂ in each method, with its modes, in our DFT code (2 atoms): 147 s on 8 vCPUs (AMD EPYC).", "the molecule O₂ in each method, in our DFT code (2 atoms): 65 s on one H200.", "r²SCAN relaxation and single point, in our DFT code (156 atoms): 10 s on one H200.", "single points in HSE06, DD-PBE0, HISS, with the search for lower states, in our DFT code (156 atoms): 33 s on one H200.", "HSE06 relaxation and single point, in our DFT code (156 atoms): 28 s on one H200.", "single points in r²SCAN, HSE06, DD-PBE0, HISS, with the search for lower states, in our DFT code (156 atoms): 98 s on one H200.", "single points in HSE06, with the search for lower states, in our DFT code (156 atoms): 31 s on one H200."]}